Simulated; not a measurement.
{"material": "amorphous Si₀.₉Ho₀.₁O₁.₉₅ on GaN", "family": "amorphous insulators on GaN and silicon carbide", "design": {"channel": "GaN", "host": "Si", "guest": "Ho", "share": 0.1, "nitrogen": 0}, "what": "one periodic stack of amorphous Si₀.₉Ho₀.₁O₁.₉₅ and GaN(0001), with two interfaces", "formula": "Ga120Ho4H18N120O87Si36", "method": "Quenched from the melt with the learned potential PET-MAD, and partly relaxed in r²SCAN (our DFT code) with the channel's inner planes held. The barriers use this stack's line-up, HSE06 edges for the channel, and dielectric-dependent PBE0 edges for the vibrating glass. The channel is two mirrored halves, whose backs are capped with hydrogen and face each other across a gap.", "check_against_measurements": {"summary": "Barriers for holes were compared with 18 photoemission values from three groups, mostly of simple oxides on GaN. A change of insulator within one group's values was 0.63 eV off, against 1.03 eV for predicting no change, but among the metal oxides alone it was hardly better than predicting no change. Barriers for electrons failed the same check (1.6 eV off, no better than no change), and oxynitrides, the interface's own dipole and the other properties are unchecked.", "properties": {"barrier for holes": {"bar": "missed, with an error in a change of 0.63 eV, where 0.5 was allowed and predicting no change gives 1.03", "least_change_taken_as_resolved": "0.65 eV"}}, "failed": {"barrier for electrons": "an error in a change of 1.63 eV, against a bar of 0.50 and 1.60 for predicting no change"}}, "known_limit": "Against 12 measured cases on GaN and SiC, ten of this method's conduction edges were within about 0.8 eV, as often high as low. MgO's was about 3 eV too low, and that of an oxide of Al and Ti 1.5 eV too high. So a change in the barrier for electrons between insulators was no better than predicting none. Where our DFT code holds a lanthanide's 4f shell in the core, it uses pslibrary's PAW files with an added f projector. That projector was set by agreement with VASP, so a repeat in VASP isn't wholly independent.", "caveats": ["The learned potential treated Ho as Y. DFT has Ho with its 4f shell in the core, so the edges leave out any 4f levels.", "By our own rule, a cell is partly crystallised if its cations' strongest Bragg peak is over half a perfect crystal's. Glassy ones have 0.15 to 0.4 of it, and some lie between.", "The hybrid's gaps of these glasses can miss those of real films by about 2 eV either way. Silica's is 9.9 eV against a measured 8.9 (Afanas'ev and Stesmans, 2000), and MgO's barriers on GaN are 2.3 eV for holes and 0.1 for electrons, against a measured 1.2 and 2.8 (Supardan and colleagues, 2019)."], "against_photoemission": "This very pair wasn't compared. In the check's SiO₂ on GaN, the barrier for holes is within 0.1 eV of the median of 2 series of measurements (whose values span 1.2 eV). This design may miss by another amount.", "quench_ps": 13.8, "partly_crystallised": false, "strongest_bragg_peak_of_the_cations": 0.28, "barriers_ev": {"electrons": 2.863, "holes": 2.685}, "r2scan_gap_at_one_k_point_ev": 2.165, "largest_force_left_ev_angstrom": 0.059, "structure_from_learned_potential": {"lattice_angstrom": [[9.567, 5.524, 0.0], [-9.567, 5.524, 0.0], [0.0, 0.0, 47.217]], "sites_fractional": [["Ga", 0.0094, 0.5016, 0.5928], ["Ga", 0.164, 0.8326, 0.5928], ["Ga", 0.0031, 0.0025, 0.595], ["Ga", 0.1647, 0.3278, 0.5943], ["Ga", 0.3182, 0.6539, 0.5956], ["Ga", 0.3375, 0.1694, 0.5932], ["Ga", 0.4903, 0.4945, 0.5934], ["Ga", 0.6675, 0.8333, 0.5954], ["Ga", 0.4974, 0.997, 0.593], ["Ga", 0.6588, 0.3505, 0.5989], ["Ga", 0.8352, 0.667, 0.596], ["Ga", 0.8295, 0.1633, 0.5928], ["N", 0.1675, 0.6726, 0.5787], ["N", 0.331, 0.9972, 0.5806], ["N", 0.1702, 0.1662, 0.5804], ["N", 0.3252, 0.499, 0.5796], ["N", 0.494, 0.8273, 0.5825], ["N", 0.4984, 0.3349, 0.5789], ["N", 0.6654, 0.6637, 0.5821], ["N", 0.8339, 0.9967, 0.5805], ["N", 0.6597, 0.1722, 0.5827], ["N", 0.8361, 0.4988, 0.5829], ["N", 0.9997, 0.8348, 0.5803], ["N", 0.9956, 0.3295, 0.5796], ["Ga", 0.1673, 0.6676, 0.5383], ["Ga", 0.3327, 0.9995, 0.5391], ["Ga", 0.1671, 0.1667, 0.5394], ["Ga", 0.3321, 0.5, 0.539], ["Ga", 0.499, 0.8318, 0.54], ["Ga", 0.5007, 0.3336, 0.5388], ["Ga", 0.667, 0.6662, 0.5402], ["Ga", 0.8338, 0.9991, 0.5394], ["Ga", 0.6656, 0.169, 0.5404], ["Ga", 0.833, 0.4991, 0.5405], ["Ga", 0.9996, 0.8335, 0.5394], ["Ga", 0.9995, 0.3328, 0.539], ["N", 0.0, 0.5, 0.5257], ["N", 0.1667, 0.8333, 0.5257], ["N", 0.0, 0.0, 0.5257], ["N", 0.1667, 0.3333, 0.5257], ["N", 0.3333, 0.6667, 0.5257], ["N", 0.3333, 0.1667, 0.5257], ["N", 0.5, 0.5, 0.5257], ["N", 0.6667, 0.8333, 0.5257], ["N", 0.5, 0.0, 0.5257], ["N", 0.6667, 0.3333, 0.5257], ["N", 0.8333, 0.6667, 0.5257], ["N", 0.8333, 0.1667, 0.5257], ["Ga", 0.0, 0.5, 0.4842], ["Ga", 0.1667, 0.8333, 0.4842], ["Ga", 0.0, 0.0, 0.4842], ["Ga", 0.1667, 0.3333, 0.4842], ["Ga", 0.3333, 0.6667, 0.4842], ["Ga", 0.3333, 0.1667, 0.4842], ["Ga", 0.5, 0.5, 0.4842], ["Ga", 0.6667, 0.8333, 0.4842], ["Ga", 0.5, 0.0, 0.4842], ["Ga", 0.6667, 0.3333, 0.4842], ["Ga", 0.8333, 0.6667, 0.4842], ["Ga", 0.8333, 0.1667, 0.4842], ["N", 0.1667, 0.6667, 0.4707], ["N", 0.3333, 1.0, 0.4707], ["N", 0.1667, 0.1667, 0.4707], ["N", 0.3333, 0.5, 0.4707], ["N", 0.5, 0.8333, 0.4707], ["N", 0.5, 0.3333, 0.4707], ["N", 0.6667, 0.6667, 0.4707], ["N", 0.8333, 1.0, 0.4707], ["N", 0.6667, 0.1667, 0.4707], ["N", 0.8333, 0.5, 0.4707], ["N", 0.0, 0.8333, 0.4707], ["N", 1.0, 0.3333, 0.4707], ["Ga", 0.1667, 0.6667, 0.4292], ["Ga", 0.3333, 1.0, 0.4292], ["Ga", 0.1667, 0.1667, 0.4292], ["Ga", 0.3333, 0.5, 0.4292], ["Ga", 0.5, 0.8333, 0.4292], ["Ga", 0.5, 0.3333, 0.4292], ["Ga", 0.6667, 0.6667, 0.4292], ["Ga", 0.8333, 1.0, 0.4292], ["Ga", 0.6667, 0.1667, 0.4292], ["Ga", 0.8333, 0.5, 0.4292], ["Ga", 0.0, 0.8333, 0.4292], ["Ga", 1.0, 0.3333, 0.4292], ["N", 0.0, 0.5, 0.4157], ["N", 0.1667, 0.8333, 0.4157], ["N", 0.0, 0.0, 0.4157], ["N", 0.1667, 0.3333, 0.4157], ["N", 0.3333, 0.6667, 0.4157], ["N", 0.3333, 0.1667, 0.4157], ["N", 0.5, 0.5, 0.4157], ["N", 0.6667, 0.8333, 0.4157], ["N", 0.5, 0.0, 0.4157], ["N", 0.6667, 0.3333, 0.4157], ["N", 0.8333, 0.6667, 0.4157], ["N", 0.8333, 0.1667, 0.4157], ["Ga", 0.0, 0.5, 0.3742], ["Ga", 0.1667, 0.8333, 0.3742], ["Ga", 0.0, 0.0, 0.3742], ["Ga", 0.1667, 0.3333, 0.3742], ["Ga", 0.3333, 0.6667, 0.3742], ["Ga", 0.3333, 0.1667, 0.3742], ["Ga", 0.5, 0.5, 0.3742], ["Ga", 0.6667, 0.8333, 0.3742], ["Ga", 0.5, 0.0, 0.3742], ["Ga", 0.6667, 0.3333, 0.3742], ["Ga", 0.8333, 0.6667, 0.3742], ["Ga", 0.8333, 0.1667, 0.3742], ["N", 0.1667, 0.6667, 0.3607], ["N", 0.3333, 1.0, 0.3607], ["N", 0.1667, 0.1667, 0.3607], ["N", 0.3333, 0.5, 0.3607], ["N", 0.5, 0.8333, 0.3607], ["N", 0.5, 0.3333, 0.3607], ["N", 0.6667, 0.6667, 0.3607], ["N", 0.8333, 1.0, 0.3607], ["N", 0.6667, 0.1667, 0.3607], ["N", 0.8333, 0.5, 0.3607], ["N", 0.0, 0.8333, 0.3607], ["N", 1.0, 0.3333, 0.3607], ["H", 0.3333, 1.0, 0.3391], ["H", 0.1667, 0.1667, 0.3391], ["H", 0.3333, 0.5, 0.3391], ["H", 0.5, 0.8333, 0.3391], ["H", 0.6667, 0.6667, 0.3391], ["H", 0.6667, 0.1667, 0.3391], ["H", 0.8333, 0.5, 0.3391], ["H", 0.0, 0.8333, 0.3391], ["H", 1.0, 0.3333, 0.3391], ["Ga", 0.0078, 0.5057, 0.9999], ["Ga", 0.1703, 0.8354, 0.0027], ["Ga", 0.0086, 0.0048, 0.0003], ["Ga", 0.1704, 0.339, 0.9991], ["Ga", 0.338, 0.6709, 0.0029], ["Ga", 0.3422, 0.1767, 0.9977], ["Ga", 0.5021, 0.5004, 0.0025], ["Ga", 0.6672, 0.8308, 0.0008], ["Ga", 0.4964, 0.9963, 0.9991], ["Ga", 0.6731, 0.3386, 0.0005], ["Ga", 0.8363, 0.6739, 0.0019], ["Ga", 0.8405, 0.168, 0.9958], ["N", 0.1727, 0.6699, 0.015], ["N", 0.3359, 0.0086, 0.0131], ["N", 0.1749, 0.1752, 0.0121], ["N", 0.3336, 0.5012, 0.0149], ["N", 0.5039, 0.8365, 0.0146], ["N", 0.505, 0.3353, 0.0144], ["N", 0.668, 0.667, 0.0153], ["N", 0.8367, 0.0007, 0.0117], ["N", 0.67, 0.1651, 0.0108], ["N", 0.8409, 0.5061, 0.0129], ["N", 0.0038, 0.8388, 0.016], ["N", 0.0008, 0.3331, 0.0128], ["Ga", 0.1671, 0.6666, 0.0557], ["Ga", 0.3341, 0.0021, 0.0546], ["Ga", 0.1686, 0.1683, 0.0542], ["Ga", 0.3327, 0.4995, 0.0556], ["Ga", 0.5006, 0.834, 0.0555], ["Ga", 0.5001, 0.3328, 0.0552], ["Ga", 0.6669, 0.6669, 0.0558], ["Ga", 0.8341, 0.0006, 0.054], ["Ga", 0.6676, 0.1658, 0.0536], ["Ga", 0.8348, 0.5011, 0.0547], ["Ga", 0.0003, 0.8342, 0.0559], ["Ga", 0.9998, 0.3325, 0.0542], ["N", 0.0, 0.5, 0.0686], ["N", 0.1667, 0.8333, 0.0686], ["N", 0.0, 0.0, 0.0686], ["N", 0.1667, 0.3333, 0.0686], ["N", 0.3333, 0.6667, 0.0686], ["N", 0.3333, 0.1667, 0.0686], ["N", 0.5, 0.5, 0.0686], ["N", 0.6667, 0.8333, 0.0686], ["N", 0.5, 0.0, 0.0686], ["N", 0.6667, 0.3333, 0.0686], ["N", 0.8333, 0.6667, 0.0686], ["N", 0.8333, 0.1667, 0.0686], ["Ga", 0.0, 0.5, 0.11], ["Ga", 0.1667, 0.8333, 0.11], ["Ga", 0.0, 0.0, 0.11], ["Ga", 0.1667, 0.3333, 0.11], ["Ga", 0.3333, 0.6667, 0.11], ["Ga", 0.3333, 0.1667, 0.11], ["Ga", 0.5, 0.5, 0.11], ["Ga", 0.6667, 0.8333, 0.11], ["Ga", 0.5, 0.0, 0.11], ["Ga", 0.6667, 0.3333, 0.11], ["Ga", 0.8333, 0.6667, 0.11], ["Ga", 0.8333, 0.1667, 0.11], ["N", 0.1667, 0.6667, 0.1236], ["N", 0.3333, 1.0, 0.1236], ["N", 0.1667, 0.1667, 0.1236], ["N", 0.3333, 0.5, 0.1236], ["N", 0.5, 0.8333, 0.1236], ["N", 0.5, 0.3333, 0.1236], ["N", 0.6667, 0.6667, 0.1236], ["N", 0.8333, 1.0, 0.1236], ["N", 0.6667, 0.1667, 0.1236], ["N", 0.8333, 0.5, 0.1236], ["N", 0.0, 0.8333, 0.1236], ["N", 1.0, 0.3333, 0.1236], ["Ga", 0.1667, 0.6667, 0.165], ["Ga", 0.3333, 1.0, 0.165], ["Ga", 0.1667, 0.1667, 0.165], ["Ga", 0.3333, 0.5, 0.165], ["Ga", 0.5, 0.8333, 0.165], ["Ga", 0.5, 0.3333, 0.165], ["Ga", 0.6667, 0.6667, 0.165], ["Ga", 0.8333, 1.0, 0.165], ["Ga", 0.6667, 0.1667, 0.165], ["Ga", 0.8333, 0.5, 0.165], ["Ga", 0.0, 0.8333, 0.165], ["Ga", 1.0, 0.3333, 0.165], ["N", 0.0, 0.5, 0.1786], ["N", 0.1667, 0.8333, 0.1786], ["N", 0.0, 0.0, 0.1786], ["N", 0.1667, 0.3333, 0.1786], ["N", 0.3333, 0.6667, 0.1786], ["N", 0.3333, 0.1667, 0.1786], ["N", 0.5, 0.5, 0.1786], ["N", 0.6667, 0.8333, 0.1786], ["N", 0.5, 0.0, 0.1786], ["N", 0.6667, 0.3333, 0.1786], ["N", 0.8333, 0.6667, 0.1786], ["N", 0.8333, 0.1667, 0.1786], ["Ga", 0.0, 0.5, 0.22], ["Ga", 0.1667, 0.8333, 0.22], ["Ga", 0.0, 0.0, 0.22], ["Ga", 0.1667, 0.3333, 0.22], ["Ga", 0.3333, 0.6667, 0.22], ["Ga", 0.3333, 0.1667, 0.22], ["Ga", 0.5, 0.5, 0.22], ["Ga", 0.6667, 0.8333, 0.22], ["Ga", 0.5, 0.0, 0.22], ["Ga", 0.6667, 0.3333, 0.22], ["Ga", 0.8333, 0.6667, 0.22], ["Ga", 0.8333, 0.1667, 0.22], ["N", 0.1667, 0.6667, 0.2336], ["N", 0.3333, 1.0, 0.2336], ["N", 0.1667, 0.1667, 0.2336], ["N", 0.3333, 0.5, 0.2336], ["N", 0.5, 0.8333, 0.2336], ["N", 0.5, 0.3333, 0.2336], ["N", 0.6667, 0.6667, 0.2336], ["N", 0.8333, 1.0, 0.2336], ["N", 0.6667, 0.1667, 0.2336], ["N", 0.8333, 0.5, 0.2336], ["N", 0.0, 0.8333, 0.2336], ["N", 1.0, 0.3333, 0.2336], ["H", 0.3333, 1.0, 0.2552], ["H", 0.1667, 0.1667, 0.2552], ["H", 0.3333, 0.5, 0.2552], ["H", 0.5, 0.8333, 0.2552], ["H", 0.6667, 0.6667, 0.2552], ["H", 0.6667, 0.1667, 0.2552], ["H", 0.8333, 0.5, 0.2552], ["H", 0.0, 0.8333, 0.2552], ["H", 1.0, 0.3333, 0.2552], ["O", 0.4629, 0.3526, 0.6785], ["O", 0.5607, 0.6056, 0.6659], ["O", 0.271, 0.6479, 0.8628], ["O", 0.9835, 0.8162, 0.9209], ["O", 0.3018, 0.2841, 0.7709], ["O", 0.9607, 0.8818, 0.7936], ["Si", 0.4038, 0.7191, 0.8405], ["Si", 0.4145, 0.9658, 0.9325], ["O", 0.3978, 0.719, 0.6442], ["O", 0.0109, 0.7896, 0.7436], ["O", 0.7417, 0.3762, 0.8752], ["O", 0.5233, 0.6486, 0.9178], ["Si", 0.6705, 0.4619, 0.8876], ["Si", 0.5403, 0.2795, 0.9422], ["O", 0.4199, 0.1015, 0.6813], ["O", 0.489, 0.512, 0.9644], ["O", 0.522, 0.8606, 0.8567], ["Si", 0.4814, 0.1242, 0.6496], ["O", 0.7938, 0.1675, 0.8554], ["O", 0.9258, 0.3627, 0.6509], ["O", 0.0091, 0.2399, 0.7132], ["O", 0.1987, 0.1438, 0.6793], ["O", 0.7884, 0.1101, 0.6294], ["O", 0.8765, 0.1653, 0.9579], ["O", 0.8267, 0.0002, 0.8176], ["O", 0.5691, 0.1154, 0.8758], ["O", 0.1141, 0.7887, 0.9663], ["O", 0.4194, 0.9212, 0.9645], ["O", 0.7176, 0.5692, 0.7658], ["O", 0.0467, 0.6193, 0.8951], ["Si", 0.6242, 0.8526, 0.7206], ["Si", 0.9775, 0.7159, 0.8946], ["Si", 0.4752, 0.9483, 0.8767], ["Si", 0.8116, 0.8534, 0.8069], ["O", 0.0462, 0.407, 0.8719], ["Si", 0.3297, 0.8176, 0.6531], ["O", 0.0577, 0.8693, 0.6755], ["O", 0.0568, 0.0009, 0.9623], ["Ho", 0.3851, 0.8726, 0.7734], ["O", 0.5778, 0.8302, 0.6873], ["O", 0.2049, 0.5364, 0.9156], ["Si", 0.5186, 0.4562, 0.6506], ["O", 0.1856, 0.3651, 0.9587], ["Si", 0.8686, 0.1407, 0.924], ["O", 0.1433, 0.5376, 0.6239], ["O", 0.6919, 0.7845, 0.7827], ["Si", 0.355, 0.1996, 0.6906], ["O", 0.4731, 0.8984, 0.9093], ["Si", 0.1243, 0.5345, 0.7585], ["O", 0.2544, 0.3554, 0.8826], ["O", 0.1977, 0.7018, 0.7586], ["Si", 0.7863, 0.2102, 0.6531], ["Si", 0.3185, 0.4287, 0.7582], ["O", 0.9668, 0.4534, 0.7694], ["Si", 0.0939, 0.2893, 0.8756], ["O", 0.93, 0.0214, 0.6796], ["Si", 0.0533, 0.9137, 0.7646], ["O", 0.0331, 0.1934, 0.847], ["O", 0.2755, 0.4059, 0.7247], ["Si", 0.0261, 0.7365, 0.6539], ["O", 0.0695, 0.8422, 0.8732], ["O", 0.5879, 0.4758, 0.8128], ["O", 0.4001, 0.4368, 0.628], ["O", 0.2382, 0.1059, 0.8911], ["Ho", 0.1167, 0.7294, 0.712], ["O", 0.0798, 0.0603, 0.7494], ["O", 0.2606, 0.9231, 0.9195], ["Si", 0.0139, 0.8405, 0.9545], ["Si", 0.1485, 0.5596, 0.8853], ["O", 0.4526, 0.9692, 0.6379], ["Si", 0.7317, 0.2251, 0.8793], ["O", 0.2113, 0.4697, 0.7733], ["O", 0.6898, 0.3187, 0.7824], ["O", 0.7779, 0.1492, 0.6844], ["O", 0.6184, 0.789, 0.963], ["O", 0.3005, 0.8155, 0.6857], ["Si", 0.4867, 0.6435, 0.9503], ["O", 0.3268, 0.9307, 0.8664], ["O", 0.3861, 0.2289, 0.9578], ["Si", 0.0592, 0.0146, 0.6651], ["O", 0.8899, 0.2643, 0.8074], ["Si", 0.1802, 0.5053, 0.9487], ["O", 0.1033, 0.2841, 0.631], ["O", 0.052, 0.5094, 0.9625], ["O", 0.1095, 0.5082, 0.724], ["O", 0.8491, 0.7393, 0.9649], ["O", 0.2393, 0.0015, 0.7703], ["Si", 0.0893, 0.406, 0.6458], ["Ho", 0.745, 0.7798, 0.9237], ["Si", 0.8537, 0.3762, 0.7939], ["O", 0.399, 0.1729, 0.6296], ["O", 0.908, 0.6974, 0.6315], ["O", 0.4724, 0.5522, 0.7647], ["O", 0.5213, 0.1338, 0.9311], ["Si", 0.5555, 0.7446, 0.6578], ["O", 0.6488, 0.2275, 0.6483], ["Si", 0.5989, 0.5884, 0.8366], ["O", 0.3365, 0.6361, 0.9617], ["Si", 0.8874, 0.1548, 0.8311], ["O", 0.6403, 0.4542, 0.6308], ["O", 0.3468, 0.1819, 0.7252], ["Si", 0.1401, 0.3934, 0.7079], ["Si", 0.7029, 0.4705, 0.7926], ["O", 0.7499, 0.7359, 0.8325], ["O", 0.0547, 0.0052, 0.6317], ["O", 0.6716, 0.3607, 0.9625], ["Si", 0.2501, 0.142, 0.7529], ["O", 0.4708, 0.6184, 0.8357], ["O", 0.7761, 0.995, 0.7246], ["Si", 0.6373, 0.6577, 0.7596], ["O", 0.1852, 0.7981, 0.6355], ["O", 0.7943, 0.9804, 0.9153], ["Ho", 0.2482, 0.2514, 0.9211], ["O", 0.8051, 0.6188, 0.8958], ["O", 0.5638, 0.3798, 0.9141], ["Si", 0.2243, 0.9581, 0.8868], ["O", 0.0256, 0.2095, 0.9074], ["O", 0.6551, 0.7253, 0.729], ["O", 0.5911, 0.5101, 0.866], ["O", 0.8464, 0.5048, 0.8109], ["O", 0.5142, 0.8597, 0.7422], ["O", 0.3708, 0.7679, 0.811], ["O", 0.0087, 0.6203, 0.6758], ["Si", 0.8757, 0.0998, 0.7003], ["O", 0.1731, 0.4446, 0.6759], ["O", 0.7982, 0.2252, 0.9096], ["O", 0.6665, 0.8258, 0.6336]]}, "structure_after_r2scan": {"lattice_angstrom": [[9.567, 5.524, 0.0], [-9.567, 5.524, 0.0], [0.0, 0.0, 47.217]], "sites_fractional": [["Ga", 0.0091, 0.4995, 0.5929], ["Ga", 0.163, 0.8305, 0.5929], ["Ga", 0.0028, 0.0006, 0.595], ["Ga", 0.1644, 0.3261, 0.5941], ["Ga", 0.3174, 0.6522, 0.5948], ["Ga", 0.3374, 0.1676, 0.5934], ["Ga", 0.4904, 0.4936, 0.5933], ["Ga", 0.6668, 0.8314, 0.5956], ["Ga", 0.4967, 0.9954, 0.5931], ["Ga", 0.6588, 0.3492, 0.5988], ["Ga", 0.8352, 0.6652, 0.5958], ["Ga", 0.829, 0.1612, 0.5928], ["N", 0.1663, 0.6707, 0.5787], ["N", 0.3304, 0.9952, 0.5808], ["N", 0.1699, 0.1643, 0.5805], ["N", 0.3249, 0.4971, 0.5794], ["N", 0.4935, 0.8259, 0.5826], ["N", 0.4981, 0.3335, 0.5789], ["N", 0.6656, 0.6626, 0.5821], ["N", 0.8333, 0.9948, 0.5805], ["N", 0.6594, 0.1705, 0.5829], ["N", 0.836, 0.4971, 0.5827], ["N", 0.9996, 0.8335, 0.5803], ["N", 0.9954, 0.3276, 0.5797], ["Ga", 0.1671, 0.6675, 0.5382], ["Ga", 0.3326, 0.9994, 0.5392], ["Ga", 0.1672, 0.1665, 0.5394], ["Ga", 0.3321, 0.4997, 0.5388], ["Ga", 0.4991, 0.8317, 0.54], ["Ga", 0.5006, 0.3334, 0.5388], ["Ga", 0.667, 0.6662, 0.5402], ["Ga", 0.8338, 0.9989, 0.5395], ["Ga", 0.6656, 0.1688, 0.5404], ["Ga", 0.833, 0.4989, 0.5404], ["Ga", 0.9997, 0.8335, 0.5394], ["Ga", 0.9996, 0.3326, 0.539], ["N", 0.0, 0.5, 0.5257], ["N", 0.1667, 0.8333, 0.5257], ["N", 0.0, 0.0, 0.5257], ["N", 0.1667, 0.3333, 0.5257], ["N", 0.3333, 0.6667, 0.5257], ["N", 0.3333, 0.1667, 0.5257], ["N", 0.5, 0.5, 0.5257], ["N", 0.6667, 0.8333, 0.5257], ["N", 0.5, 0.0, 0.5257], ["N", 0.6667, 0.3333, 0.5257], ["N", 0.8333, 0.6667, 0.5257], ["N", 0.8333, 0.1667, 0.5257], ["Ga", 0.0, 0.5, 0.4842], ["Ga", 0.1667, 0.8333, 0.4842], ["Ga", 0.0, 0.0, 0.4842], ["Ga", 0.1667, 0.3333, 0.4842], ["Ga", 0.3333, 0.6667, 0.4842], ["Ga", 0.3333, 0.1667, 0.4842], ["Ga", 0.5, 0.5, 0.4842], ["Ga", 0.6667, 0.8333, 0.4842], ["Ga", 0.5, 0.0, 0.4842], ["Ga", 0.6667, 0.3333, 0.4842], ["Ga", 0.8333, 0.6667, 0.4842], ["Ga", 0.8333, 0.1667, 0.4842], ["N", 0.1667, 0.6667, 0.4707], ["N", 0.3333, 1.0, 0.4707], ["N", 0.1667, 0.1667, 0.4707], ["N", 0.3333, 0.5, 0.4707], ["N", 0.5, 0.8333, 0.4707], ["N", 0.5, 0.3333, 0.4707], ["N", 0.6667, 0.6667, 0.4707], ["N", 0.8333, 1.0, 0.4707], ["N", 0.6667, 0.1667, 0.4707], ["N", 0.8333, 0.5, 0.4707], ["N", 0.0, 0.8333, 0.4707], ["N", 1.0, 0.3333, 0.4707], ["Ga", 0.1667, 0.6667, 0.4292], ["Ga", 0.3333, 1.0, 0.4292], ["Ga", 0.1667, 0.1667, 0.4292], ["Ga", 0.3333, 0.5, 0.4292], ["Ga", 0.5, 0.8333, 0.4292], ["Ga", 0.5, 0.3333, 0.4292], ["Ga", 0.6667, 0.6667, 0.4292], ["Ga", 0.8333, 1.0, 0.4292], ["Ga", 0.6667, 0.1667, 0.4292], ["Ga", 0.8333, 0.5, 0.4292], ["Ga", 0.0, 0.8333, 0.4292], ["Ga", 1.0, 0.3333, 0.4292], ["N", 0.0, 0.5, 0.4157], ["N", 0.1667, 0.8333, 0.4157], ["N", 0.0, 0.0, 0.4157], ["N", 0.1667, 0.3333, 0.4157], ["N", 0.3333, 0.6667, 0.4157], ["N", 0.3333, 0.1667, 0.4157], ["N", 0.5, 0.5, 0.4157], ["N", 0.6667, 0.8333, 0.4157], ["N", 0.5, 0.0, 0.4157], ["N", 0.6667, 0.3333, 0.4157], ["N", 0.8333, 0.6667, 0.4157], ["N", 0.8333, 0.1667, 0.4157], ["Ga", 0.0, 0.5, 0.3742], ["Ga", 0.1667, 0.8333, 0.3742], ["Ga", 0.0, 0.0, 0.3742], ["Ga", 0.1667, 0.3333, 0.3742], ["Ga", 0.3333, 0.6667, 0.3742], ["Ga", 0.3333, 0.1667, 0.3742], ["Ga", 0.5, 0.5, 0.3742], ["Ga", 0.6667, 0.8333, 0.3742], ["Ga", 0.5, 0.0, 0.3742], ["Ga", 0.6667, 0.3333, 0.3742], ["Ga", 0.8333, 0.6667, 0.3742], ["Ga", 0.8333, 0.1667, 0.3742], ["N", 0.1667, 0.6667, 0.3607], ["N", 0.3333, 1.0, 0.3607], ["N", 0.1667, 0.1667, 0.3607], ["N", 0.3333, 0.5, 0.3607], ["N", 0.5, 0.8333, 0.3607], ["N", 0.5, 0.3333, 0.3607], ["N", 0.6667, 0.6667, 0.3607], ["N", 0.8333, 1.0, 0.3607], ["N", 0.6667, 0.1667, 0.3607], ["N", 0.8333, 0.5, 0.3607], ["N", 0.0, 0.8333, 0.3607], ["N", 1.0, 0.3333, 0.3607], ["H", 0.3333, 1.0, 0.3391], ["H", 0.1667, 0.1667, 0.3391], ["H", 0.3333, 0.5, 0.3391], ["H", 0.5, 0.8333, 0.3391], ["H", 0.6667, 0.6667, 0.3391], ["H", 0.6667, 0.1667, 0.3391], ["H", 0.8333, 0.5, 0.3391], ["H", 0.0, 0.8333, 0.3391], ["H", 1.0, 0.3333, 0.3391], ["Ga", 0.0065, 0.5047, 0.9997], ["Ga", 0.1693, 0.8349, 0.0025], ["Ga", 0.0077, 0.005, 0.9999], ["Ga", 0.169, 0.339, 0.9989], ["Ga", 0.3371, 0.6701, 0.0028], ["Ga", 0.3416, 0.177, 0.9977], ["Ga", 0.5012, 0.5004, 0.0022], ["Ga", 0.6665, 0.8309, 0.0008], ["Ga", 0.4955, 0.9962, 0.9986], ["Ga", 0.671, 0.3371, 0.0005], ["Ga", 0.8352, 0.674, 0.0019], ["Ga", 0.8379, 0.1671, 0.9961], ["N", 0.1717, 0.6694, 0.0149], ["N", 0.3354, 0.008, 0.0129], ["N", 0.1736, 0.1748, 0.0119], ["N", 0.3327, 0.5009, 0.0148], ["N", 0.5027, 0.8364, 0.0143], ["N", 0.5039, 0.3356, 0.0144], ["N", 0.6674, 0.667, 0.0152], ["N", 0.8363, 0.0004, 0.0117], ["N", 0.6686, 0.1644, 0.011], ["N", 0.8396, 0.5058, 0.0126], ["N", 0.0032, 0.8391, 0.0156], ["N", 0.9996, 0.3325, 0.0127], ["Ga", 0.167, 0.6666, 0.0557], ["Ga", 0.3341, 0.0021, 0.0545], ["Ga", 0.1683, 0.1682, 0.0542], ["Ga", 0.3326, 0.4994, 0.0555], ["Ga", 0.5005, 0.8342, 0.0554], ["Ga", 0.5, 0.333, 0.0552], ["Ga", 0.6668, 0.6668, 0.0558], ["Ga", 0.834, 0.0005, 0.0541], ["Ga", 0.6673, 0.1656, 0.0537], ["Ga", 0.8346, 0.501, 0.0546], ["Ga", 0.0002, 0.8344, 0.0559], ["Ga", 0.9997, 0.3326, 0.0542], ["N", 0.0, 0.5, 0.0686], ["N", 0.1667, 0.8333, 0.0686], ["N", 0.0, 0.0, 0.0686], ["N", 0.1667, 0.3333, 0.0686], ["N", 0.3333, 0.6667, 0.0686], ["N", 0.3333, 0.1667, 0.0686], ["N", 0.5, 0.5, 0.0686], ["N", 0.6667, 0.8333, 0.0686], ["N", 0.5, 0.0, 0.0686], ["N", 0.6667, 0.3333, 0.0686], ["N", 0.8333, 0.6667, 0.0686], ["N", 0.8333, 0.1667, 0.0686], ["Ga", 0.0, 0.5, 0.11], ["Ga", 0.1667, 0.8333, 0.11], ["Ga", 0.0, 0.0, 0.11], ["Ga", 0.1667, 0.3333, 0.11], ["Ga", 0.3333, 0.6667, 0.11], ["Ga", 0.3333, 0.1667, 0.11], ["Ga", 0.5, 0.5, 0.11], ["Ga", 0.6667, 0.8333, 0.11], ["Ga", 0.5, 0.0, 0.11], ["Ga", 0.6667, 0.3333, 0.11], ["Ga", 0.8333, 0.6667, 0.11], ["Ga", 0.8333, 0.1667, 0.11], ["N", 0.1667, 0.6667, 0.1236], ["N", 0.3333, 1.0, 0.1236], ["N", 0.1667, 0.1667, 0.1236], ["N", 0.3333, 0.5, 0.1236], ["N", 0.5, 0.8333, 0.1236], ["N", 0.5, 0.3333, 0.1236], ["N", 0.6667, 0.6667, 0.1236], ["N", 0.8333, 1.0, 0.1236], ["N", 0.6667, 0.1667, 0.1236], ["N", 0.8333, 0.5, 0.1236], ["N", 0.0, 0.8333, 0.1236], ["N", 1.0, 0.3333, 0.1236], ["Ga", 0.1667, 0.6667, 0.165], ["Ga", 0.3333, 1.0, 0.165], ["Ga", 0.1667, 0.1667, 0.165], ["Ga", 0.3333, 0.5, 0.165], ["Ga", 0.5, 0.8333, 0.165], ["Ga", 0.5, 0.3333, 0.165], ["Ga", 0.6667, 0.6667, 0.165], ["Ga", 0.8333, 1.0, 0.165], ["Ga", 0.6667, 0.1667, 0.165], ["Ga", 0.8333, 0.5, 0.165], ["Ga", 0.0, 0.8333, 0.165], ["Ga", 1.0, 0.3333, 0.165], ["N", 0.0, 0.5, 0.1786], ["N", 0.1667, 0.8333, 0.1786], ["N", 0.0, 0.0, 0.1786], ["N", 0.1667, 0.3333, 0.1786], ["N", 0.3333, 0.6667, 0.1786], ["N", 0.3333, 0.1667, 0.1786], ["N", 0.5, 0.5, 0.1786], ["N", 0.6667, 0.8333, 0.1786], ["N", 0.5, 0.0, 0.1786], ["N", 0.6667, 0.3333, 0.1786], ["N", 0.8333, 0.6667, 0.1786], ["N", 0.8333, 0.1667, 0.1786], ["Ga", 0.0, 0.5, 0.22], ["Ga", 0.1667, 0.8333, 0.22], ["Ga", 0.0, 0.0, 0.22], ["Ga", 0.1667, 0.3333, 0.22], ["Ga", 0.3333, 0.6667, 0.22], ["Ga", 0.3333, 0.1667, 0.22], ["Ga", 0.5, 0.5, 0.22], ["Ga", 0.6667, 0.8333, 0.22], ["Ga", 0.5, 0.0, 0.22], ["Ga", 0.6667, 0.3333, 0.22], ["Ga", 0.8333, 0.6667, 0.22], ["Ga", 0.8333, 0.1667, 0.22], ["N", 0.1667, 0.6667, 0.2336], ["N", 0.3333, 1.0, 0.2336], ["N", 0.1667, 0.1667, 0.2336], ["N", 0.3333, 0.5, 0.2336], ["N", 0.5, 0.8333, 0.2336], ["N", 0.5, 0.3333, 0.2336], ["N", 0.6667, 0.6667, 0.2336], ["N", 0.8333, 1.0, 0.2336], ["N", 0.6667, 0.1667, 0.2336], ["N", 0.8333, 0.5, 0.2336], ["N", 0.0, 0.8333, 0.2336], ["N", 1.0, 0.3333, 0.2336], ["H", 0.3333, 1.0, 0.2552], ["H", 0.1667, 0.1667, 0.2552], ["H", 0.3333, 0.5, 0.2552], ["H", 0.5, 0.8333, 0.2552], ["H", 0.6667, 0.6667, 0.2552], ["H", 0.6667, 0.1667, 0.2552], ["H", 0.8333, 0.5, 0.2552], ["H", 0.0, 0.8333, 0.2552], ["H", 1.0, 0.3333, 0.2552], ["O", 0.4612, 0.3502, 0.6784], ["O", 0.5629, 0.6047, 0.6664], ["O", 0.2681, 0.647, 0.8623], ["O", 0.9817, 0.8149, 0.9204], ["O", 0.3074, 0.284, 0.7709], ["O", 0.9609, 0.8792, 0.7936], ["Si", 0.3997, 0.7161, 0.8398], ["Si", 0.4123, 0.9676, 0.9309], ["O", 0.3979, 0.7171, 0.6455], ["O", 0.0128, 0.7918, 0.7429], ["O", 0.7401, 0.376, 0.8752], ["O", 0.5248, 0.6525, 0.9176], ["Si", 0.6686, 0.4619, 0.8875], ["Si", 0.5335, 0.2795, 0.9416], ["O", 0.4242, 0.1017, 0.6815], ["O", 0.4908, 0.5126, 0.9641], ["O", 0.5164, 0.8621, 0.8547], ["Si", 0.4843, 0.1224, 0.6498], ["O", 0.7992, 0.1669, 0.8573], ["O", 0.9278, 0.3602, 0.6506], ["O", 0.0128, 0.2363, 0.7133], ["O", 0.2, 0.1375, 0.6787], ["O", 0.7919, 0.1082, 0.6295], ["O", 0.8689, 0.1612, 0.9581], ["O", 0.832, 0.0029, 0.818], ["O", 0.5666, 0.1171, 0.8722], ["O", 0.1185, 0.7952, 0.9657], ["O", 0.4274, 0.9304, 0.963], ["O", 0.7176, 0.5708, 0.7657], ["O", 0.0432, 0.6184, 0.8944], ["Si", 0.6227, 0.8522, 0.7212], ["Si", 0.9738, 0.7146, 0.894], ["Si", 0.4714, 0.9506, 0.8748], ["Si", 0.8136, 0.8544, 0.8074], ["O", 0.0469, 0.4071, 0.8726], ["Si", 0.3299, 0.8157, 0.654], ["O", 0.0559, 0.8632, 0.6754], ["O", 0.0525, 0.0015, 0.961], ["Ho", 0.3787, 0.8664, 0.7733], ["O", 0.579, 0.8306, 0.6878], ["O", 0.2064, 0.5441, 0.9157], ["Si", 0.5205, 0.4559, 0.6508], ["O", 0.1823, 0.365, 0.9584], ["Si", 0.8567, 0.1346, 0.9243], ["O", 0.1445, 0.5358, 0.6237], ["O", 0.6938, 0.7871, 0.7831], ["Si", 0.3558, 0.1968, 0.6906], ["O", 0.474, 0.9045, 0.9074], ["Si", 0.121, 0.5284, 0.7585], ["O", 0.2481, 0.3484, 0.8867], ["O", 0.1936, 0.6958, 0.7583], ["Si", 0.7893, 0.2075, 0.6533], ["Si", 0.3197, 0.4274, 0.7585], ["O", 0.963, 0.4466, 0.7691], ["Si", 0.0916, 0.2879, 0.877], ["O", 0.93, 0.0155, 0.6804], ["Si", 0.0538, 0.9128, 0.7646], ["O", 0.0384, 0.1984, 0.8474], ["O", 0.279, 0.406, 0.7248], ["Si", 0.0268, 0.7314, 0.654], ["O", 0.0636, 0.8384, 0.872], ["O", 0.5888, 0.4782, 0.8126], ["O", 0.4034, 0.4386, 0.6281], ["O", 0.2228, 0.0971, 0.8915], ["Ho", 0.1125, 0.722, 0.7122], ["O", 0.0815, 0.061, 0.7501], ["O", 0.2554, 0.9153, 0.9182], ["Si", 0.0134, 0.8406, 0.954], ["Si", 0.1477, 0.5611, 0.8854], ["O", 0.4521, 0.966, 0.6383], ["Si", 0.7272, 0.2232, 0.8792], ["O", 0.2069, 0.4621, 0.7731], ["O", 0.6895, 0.3207, 0.7827], ["O", 0.782, 0.147, 0.6845], ["O", 0.6195, 0.7882, 0.9629], ["O", 0.2967, 0.814, 0.6864], ["Si", 0.4868, 0.6433, 0.95], ["O", 0.3219, 0.9329, 0.8652], ["O", 0.3796, 0.2281, 0.9577], ["Si", 0.0578, 0.0087, 0.6653], ["O", 0.8864, 0.2642, 0.8087], ["Si", 0.1803, 0.5073, 0.9486], ["O", 0.1067, 0.2837, 0.6309], ["O", 0.0521, 0.512, 0.9623], ["O", 0.1082, 0.5036, 0.7239], ["O", 0.8494, 0.7372, 0.9645], ["O", 0.2401, 0.9987, 0.7701], ["Si", 0.0918, 0.4049, 0.6459], ["Ho", 0.7441, 0.7776, 0.9244], ["Si", 0.8522, 0.3757, 0.7943], ["O", 0.4032, 0.1712, 0.6294], ["O", 0.9117, 0.6922, 0.6309], ["O", 0.4712, 0.5545, 0.7653], ["O", 0.5065, 0.1361, 0.9275], ["Si", 0.5556, 0.743, 0.6585], ["O", 0.6516, 0.2239, 0.6483], ["Si", 0.5982, 0.5887, 0.8367], ["O", 0.3373, 0.6364, 0.9616], ["Si", 0.8903, 0.1563, 0.8321], ["O", 0.6411, 0.4517, 0.6311], ["O", 0.3449, 0.1783, 0.725], ["Si", 0.1423, 0.3907, 0.7081], ["Si", 0.7046, 0.4732, 0.7927], ["O", 0.7496, 0.736, 0.8328], ["O", 0.0514, 0.0004, 0.6318], ["O", 0.6636, 0.3485, 0.9625], ["Si", 0.2516, 0.1403, 0.7532], ["O", 0.4696, 0.6177, 0.8355], ["O", 0.7754, 0.994, 0.7252], ["Si", 0.6364, 0.6589, 0.7603], ["O", 0.1864, 0.7949, 0.6358], ["O", 0.787, 0.9747, 0.9155], ["Ho", 0.2226, 0.2278, 0.9237], ["O", 0.8025, 0.6201, 0.8951], ["O", 0.5675, 0.3872, 0.9146], ["Si", 0.2176, 0.9542, 0.8862], ["O", 0.0127, 0.204, 0.9078], ["O", 0.6527, 0.7246, 0.7294], ["O", 0.5879, 0.5065, 0.8656], ["O", 0.8498, 0.5088, 0.8104], ["O", 0.5108, 0.8586, 0.7423], ["O", 0.363, 0.7575, 0.8098], ["O", 0.0082, 0.6145, 0.6758], ["Si", 0.8774, 0.0964, 0.701], ["O", 0.1746, 0.4417, 0.676], ["O", 0.7824, 0.2163, 0.9104], ["O", 0.6642, 0.8224, 0.6338]]}, "definitions": "The barrier for holes is the channel's valence edge less the insulator's, and that for electrons is the insulator's conduction edge less the channel's. By our own rule, the glass's valence edge passes over one filled level for every 20 anions, which in oxides usually puts it 0.2 to 0.7 eV under the highest, and with nitrogen can put it further. Its conduction edge passes over up to as many empty levels that are spread over fewer than ten atoms.", "run_times": ["r²SCAN and HSE06 on the channel's crystal in our DFT code (4 atoms): 11 s on 16 vCPUs (Intel Xeon).", "melt, quench and vibrations of the glass with PET-MAD, 6 runs (115 atoms): 1,109 to 2,383 s each on 4 vCPUs (AMD EPYC, Intel Xeon).", "r²SCAN relaxation of the glass in our DFT code, 6 runs (115 atoms): 134 to 605 s each on 16 vCPUs (AMD EPYC, Intel Xeon).", "levels of the glass in our DFT code, once with HSE06 and twice with dielectric-dependent PBE0, 6 runs (115 atoms): 195 to 886 s each on 16 vCPUs (AMD EPYC, Intel Xeon).", "melt and quench of the insulator on the channel with PET-MAD, 10 runs (295 atoms): 1,285 to 1,988 s each on 16 vCPUs (AMD EPYC, Intel Xeon).", "r²SCAN relaxation of the stack in our DFT code, 10 runs (385 atoms): 460 to 963 s each on 16 vCPUs (AMD EPYC, Intel Xeon)."]}